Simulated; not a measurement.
{"formula": "ScMgMo", "space_group": "P4/nmm", "property": "optical response and colour of a metal", "method": {"name": "r²SCAN", "program": "dft", "known_error": "In our tests on 21 metals, its reflectance near 633 nm missed the measured one by 4 percentage points in the median, but by 19 to 28 in copper, TiN and AuAl₂, and in an earlier test by 38 in VN."}, "notes": ["The spectrum is that of independent particles, without local fields or spin–orbit coupling. The free electrons' damping isn't calculated, but taken as 0.1 eV. The transitions between bands are smeared by 0.1 eV, and their lifetimes, which would smooth peaks and dips, are left out.", "A reflectance is a flat surface's at normal incidence, and the colour is that of its mirror reflection in daylight. They and ε are means over polarisations. The film is free-standing and has that mean ε, and the sunlight is AM1.5G. The sphere is far smaller than the wavelength, and a value for a range is a mean over photon energy. The dip is the lowest clear local minimum from 390 to 750 nm, and its place is only rough.", "The lowest plasmon is taken as the first energy at which ε₁ rises through zero with an ε₂ under 2, or under 5 if that zero is sharp. The strongest peak of energy loss can lie far higher. Over 8 eV ε₁ often grazes zero, so the plasmon can be many eV wide, and another zero could have counted. Its energy hasn't been tested against measurement."], "values": {"unscreened_plasma_energy_of_free_electrons_eV": 3.98, "least_unscreened_plasma_energy_over_polarisations_eV": 2.75, "polarisation_of_plasmon_and_onset": "across c", "lowest_plasmon_eV": 11.13, "interband_onset_eV": null, "reflectance_percent": {"450 nm": 57, "550 nm": 58, "633 nm": 60, "650 nm": 61}, "permittivity_at_633_nm": {"ε1": -5.0, "ε2": 23}, "dip_in_reflectance": {"wavelength_nm": 580, "reflectance_percent": 56}, "interband_ε2": {"0.5 eV": 77, "0.75 eV": 60, "1 eV": 43, "1.25 eV": 37, "1.5 eV": 28, "2 eV": 22, "3 eV": 14, "5 eV": 8.2}, "plasmonic_quality_−ε1/ε2_at_633_nm": 0.22, "colour_CIELAB": {"L*": 81, "a*": -1, "b*": 1, "C*": 1}, "sunlight_absorbed_by_an_opaque_piece_percent": 37, "daylight_through_a_10_nm_film_percent": 20, "width_of_hyperbolic_range_eV": 0.0, "absorption_of_a_small_sphere_in_water_um2_per_um3": {"400 to 700 nm": 14, "700 to 1350 nm": 4.4}, "mean_interband_ε2_from_800_to_2500_nm": 48}, "structure": {"origin_choice": 2, "cell": {"a": 3.221, "c": 11.75}, "sites": [["Sc", "2c", 0.25, 0.25, 0.2108], ["Mg", "2c", 0.25, 0.25, 0.5901], ["Mo", "2c", 0.25, 0.25, 0.9414]], "relaxed_in": "r²SCAN", "starting_structure": "a calculated one from the Alexandria database"}, "ground_state": {"method": "r²SCAN", "program": "dft", "energy_above_hull_meV_per_atom": 0, "magnetic_order": "none"}, "notes_on_the_results": {"notes": ["The free electrons' plasma energy is 3.98 eV (4.5 across c and 2.7 along c). The plasmon is given for light polarised across c, where the crystal conducts best. With the transitions between bands, the lowest plasmon lies at 11.13 eV, where that polarisation's ε₁ rises through zero and ε₂, with the free electrons' part, is 0.59.", "Up to 8 eV, the mean ε₂ of the transitions between bands has a local peak of 77 at 0.5 eV. For light polarised across c, the ε₂ of the transitions between bands is already over 1 at 0.3 eV, the lowest energy that is looked at, so no onset is given. A clear window, in which it stays under 1 just above the plasmon, is looked for only where the plasmon lies under 5 eV.", "The absorption of a small sphere of it in water has no strong, clear peak between 0.5 and 5 eV, but rises to 57 μm² per μm³ by 5 eV. The sphere's plasmon needs ε₁ near −3.5 and a small ε₂.", "From 0.31 eV to 1.22 eV, ε₁ is negative for one polarisation and positive for another, and that is the widest of several such stretches. But to count as hyperbolic it has to be larger in size than ε₂ in both, and no such range is 0.05 eV wide. Within that stretch it comes nearest at 0.40 eV, where ε is −49 + 111i across c and 28 + 60i along c."]}, "run_times": {"this_property": ["r²SCAN single point with independent-particle optics (6 atoms, 484 k-points, 56 empty bands, k·p interpolation between the k-points): 6.1 min on 4 vCPUs (AMD EPYC)."]}}